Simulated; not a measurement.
{"formula": "Ba2HfTe2S2", "space_group": "I4/mmm", "property": "surface energy and band edges", "of": {"face": "(1 0 0)", "termination": "Ba2HfTe2S2, with Ba2HfTe2S2 at 2.50 Å beneath it as cut"}, "method": {"name": "r²SCAN+rVV10 on a slab, with HSE06 for the band edges that are marked so", "program": "dft", "known_error": "In our tests on ten faces, ionisation energies were on average 0.4 eV off in HSE06 and 0.8 in r²SCAN, and up to 1.1 and 1.7 too low (MgO), and seven faces' affinities 0.3 and 0.4 eV off on average, and up to 0.9 and 1.2; the surface energy is untested."}, "notes": ["The band edges are the crystal's own, and leave out the face's states in the gap.", "The cut breaks 9.2 Ba–Te (3.59 Å), 4.6 Ba–S (3.38 Å) and 2.3 Hf–S (2.50 Å) bonds per nm², for the two new faces together.", "The slab is bare and stoichiometric. A learned potential (PET-OMat) chose its cut and starting positions, from which r²SCAN+rVV10 relaxed it, with its middle held. A reconstruction may have been missed.", "The remaining notes are on the crystal's structure and ground state.", "The ground state's two gaps alone don't show whether spin–orbit coupling has inverted the bands.", "With spin–orbit coupling a gap in r²SCAN+rVV10 is usually too narrow, unless the bands are inverted, so it needn't be nearer the real one than the gap without."], "caution": "Some of these results are doubtful; see the notes after them.", "structure": {"cell": {"a": 4.995, "c": 17.385}, "sites": [["Ba", "4e", 0, 0, 0.3689], ["Hf", "2a", 0, 0, 0], ["Te", "4e", 0, 0, 0.1674], ["S", "4c", 0, 0.5, 0]], "relaxed_in": "r²SCAN+rVV10", "starting_structure": "a guess, made by putting other elements into another crystal's structure, and relaxing or resizing it with learned potentials", "slab": {"atoms": 56, "thickness_A": 20.0, "surface_cell": {"a": 4.99, "b": 17.39, "gamma": 90.0}}}, "values": {"surface_energy_J_per_m2": 0.69, "ionisation_energy_eV": 4.66, "electron_affinity_eV": 4.21, "ionisation_energy_hse06_eV": 4.86, "electron_affinity_hse06_eV": 4.05, "gap_at_face_eV": 0.23, "filled_surface_states_above_valence_top_eV": 0.22, "tensile_surface_stress_averaged_over_directions_N_per_m": 0.9, "outer_atoms_move_out_from_slab_middle_A": {"Te": 0.1, "Ba": -0.28, "Hf": -0.14, "S": 0.07}}, "ground_state": {"method": "r²SCAN+rVV10", "program": "dft", "energy_above_hull_meV_per_atom": 0, "magnetic_order": "none"}, "notes_on_the_results": {"notes": ["The values leave out spin–orbit coupling, which takes the crystal's gap from 0.45 to 0.23 eV, and can move both band edges. If it inverts the bands, the real face may have states that cross the gap.", "The remaining notes are on the crystal's structure and ground state.", "In r²SCAN+rVV10, a gap as narrow as this crystal's is often half the real one, or less."]}, "run_times": {"this_property": ["The learned potential PET-OMat, first guess at the structure, which DFT may not use (7 atoms): 9 s on 4 vCPUs (AMD EPYC).", "The learned potential PET-OMat, screening and relaxations of candidate slabs, 3 runs (at most 128 atoms): from 32 s (1 face) to 2.1 min (13 faces) on 16 vCPUs, summing to 3.1 min.", "r²SCAN+rVV10 relaxation in a fixed cell, 6 runs (cell with vacuum): from 11 s (14 atoms, 25 k-points, 4 steps) to 2.3 min (105 atoms, 4 k-points, 6 steps) on 16 vCPUs (AMD EPYC), summing to 6.5 min.", "r²SCAN+rVV10 single point, 5 runs: from 10 s (7 atoms, 144 k-points) to 36 s (35 atoms, 4 k-points, cell with vacuum) on 4 vCPUs, summing to 1.9 min.", "r²SCAN+rVV10 single point, 7 runs: from 11 s (7 atoms, 186 k-points) to 2.1 min (105 atoms, 6 k-points, cell with vacuum) on 16 vCPUs (AMD EPYC), summing to 5.6 min.", "r²SCAN+rVV10 single point with band energies, 3 runs (cell with vacuum): from 20 s (21 atoms, 36 k-points, bands at 17 k-points) to 4.7 min (105 atoms, 6 k-points, bands at 12 k-points) on 16 vCPUs (AMD EPYC), summing to 7.2 min.", "r²SCAN+rVV10 single point with band energies, 2 runs (7 atoms, bands at 1 k-point): 7 s (64 k-points) and 8 s (147 k-points) on 4 vCPUs (Intel Xeon).", "HSE06 single point with band energies (7 atoms, 64 k-points, bands at 1 k-point): 22 s on 16 vCPUs (AMD EPYC).", "HSE06 single point, 3 runs (cell with vacuum): from 29 s (14 atoms, 16 k-points) to 4.7 min (70 atoms, 2 k-points) on 16 vCPUs (AMD EPYC), summing to 6.7 min.", "Together these used 8.0 vCPU-hours.", "These runs were for 3 cuts of its faces together."]}}